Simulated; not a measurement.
{"formula": "CeBiO2Cl2", "space_group": "P4mm", "property": "band gap", "method": {"name": "HSE06, without phonons or spin–orbit coupling", "program": "dft", "known_error": "We have no test on such magnets, and in our tests on 44 magnetic insulators of 3d metals HSE06 missed the measured gap by 0.7 eV on average."}, "notes": ["Spin–orbit coupling, which is left out, may narrow this gap.", "In our tests on 266 insulators with bismuth, it took 0.45 eV off the gap in the median, and up to 1.7.", "HSE06 with spin–orbit coupling isn't set up here for magnets.", "The remaining notes are on the crystal's structure and ground state.", "The ground state's two gaps alone don't show whether spin–orbit coupling has inverted the bands.", "r²SCAN+U can choose the wrong magnetic order, or give one to a crystal that really has none."], "caution": "The crystal's structure or ground state is in some doubt; see the notes after the results.", "structure": {"cell": {"a": 3.994, "c": 7.129}, "sites": [["Ce", "1a", 0, 0, 0], ["Bi", "1b", 0.5, 0.5, 0.3452], ["O", "2c", 0.5, 0, 0.1842], ["Cl", "1a", 0, 0, 0.5587], ["Cl", "1b", 0.5, 0.5, 0.835]], "relaxed_in": "r²SCAN+U (U = 1 eV on Ce)", "starting_structure": "a calculated one from the Open Quantum Materials Database"}, "values": {"band_gap_eV": 2.14, "gap_type": "direct", "valence_top_at": "Z", "conduction_bottom_at": "Z", "least_direct_gap_eV": 2.14, "band_gap_with_spin_orbit_eV": null, "sizes_of_the_largest_moments_within_atomic_spheres_μB": {"Ce": 0.94}}, "ground_state": {"method": "r²SCAN+U", "program": "dft", "energy_above_hull_meV_per_atom": 8, "band_gap_eV": 0.79, "band_gap_with_spin_orbit_eV": 0.4, "magnetic_order": "ferromagnetic", "kind_of_order_is_decided_in_this_method": false}, "notes_on_the_results": {"notes": ["Both edges belong to the majority spin.", "The valence bands are as high at Γ, to within 0.01 eV.", "The remaining notes are on the crystal's structure and ground state.", "The magnetic order is undecided, since the lowest states are too close to rank with confidence.", "An order of the f orbitals strains the crystal by up to 0.2%, which is averaged out in the structure that is given."]}, "run_times": {"this_property": ["HSE06 single point with band energies (6 atoms, 64 k-points, bands at 1 k-point, spin-polarised): 1.7 min on 16 vCPUs (Intel Xeon)."]}}